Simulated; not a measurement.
{"film": "amorphous InGaZnO₄ (cooled at 270 K/ps)", "defect": "an added H₂ molecule", "series": "H₂ molecules in amorphous InGaZnO₄ (cooled at 270 K/ps), from site to site", "method": "Plane-wave PAW DFT in our DFT code, at the one k-point (¼, ¼, ¼) and at the film's own fixed lattice. r²SCAN found the structures, with the middle of a smooth cutoff at 330 eV in the searches and then at 540 eV. HSE06, DD-PBE0 and HISS are single points at those structures, at 510 eV. DD-PBE0 has 1/ε∞ = 0.279 of exact exchange, by the film's calculated ε∞, and HISS is a double range-separated hybrid. An even number of electrons was relaxed without spin, and then tested for a lower magnetic state in r²SCAN, but in the hybrids only at saddles with a narrow gap. \"HSE06, relaxed\" is no single point, but has each structure converged again in HSE06. At each charge DFT relaxed starting structures about the site, and for a full shell that stayed there a learned potential proposed more. The lowest form at the site was taken, which needn't be the lowest in the cell. Where hops were searched, it then settled, step by step, into any lower minimum that it reaches with its electrons kept, either over less than 0.2 eV or, if that minimum is no hop away, by a way no higher than its lowest hop. Values are for the settled form unless they say otherwise. Only intact H₂ was searched, and a split pair may lie lower. Its turning is treated as a harmonic vibration, which is crude in a wide void. A formation energy has the Fermi level at the conduction edge, counts O from ½O₂ and H from ½H₂ at rest, and has Kumagai and Oba's correction for a charge's images. A level (q/q′) is the Fermi level at which those charges tie. Levels are counted from the same method's conduction edge in the perfect cell, with its atoms at rest, so a negative one is in the gap and a positive one in the band. That edge is at Γ, from a 2×2×2 mesh. Electrons that spread over more than a quarter of the atoms are the band's, and give no value. Atoms' shares and charges, lengths and harmonic wavenumbers are r²SCAN's. A free energy adds the ideal gas and three modes for each atom that comes or goes, and no other change in the film's vibrations or edges. To see whether the glass itself had relaxed, each full shell's form was undone, with any missing O put back in the best of up to 25 holes. A form one hop away wasn't, and may include such a gain. It's the end of one of the lowest few hops, and others may end lower. In, Ga and Zn count as bonded to O within 2.65, 2.35 and 2.5 Å, and to H within 2.45, 2.2 and 2.25. A bond to O is broken or made if it passes that by 0.15 Å on both sides. Coordinates are in Å from the O, the vacant site, the H or the middle of two H.", "film's_making": "The film is modelled by 8 cubic, periodic and stoichiometric cells of 168 atoms, with no surface and no hydrogen of their own. A learned potential cooled each from a melt, at 270 K/ps from 1,900 to 700 K, at no pressure. r²SCAN relaxed the cells to zero pressure, though a cube keeps a shear stress of about 1 GPa, and aged them: it put a vacancy (neutral, and +2) or a proton at each O, or a hydride beside each metal atom, relaxed, undid that and relaxed again, and kept any form that was over 0.04 eV lower with no O–O or metal–metal bond. A wider search can still find lower ones. A sputtered or ALD film isn't made so, and its structure may differ.", "known_errors": "At 34 sites r²SCAN's search was repeated with twice the effort and another seed. Of their 60 forms, 49 kept their energy within 0.05 eV. Seven came out lower, by up to 0.4 eV (about 30% of r²SCAN's gap), and four higher, by up to 0.75. Forms in five compositions were relaxed again in cells eight times as large, in r²SCAN at the lower cutoff and with no new search. Some bare vacancies then gave their electrons to the band, and fell by 0.4 to 1.5 eV (30% of r²SCAN's gap or more), so the small cell can hold forms that a film wouldn't. They were all three neutral ones whose filled level lay within 0.3 eV of the conduction edge, three of 13 from there to 0.7, and seven of nine at +1 within 0.6, but none of 13 deeper forms. With electrons kept at the defect, 39 levels moved by 0.05 eV (root mean square; 4% of that gap), and 81 formation energies by 0.06, but 20 others, in which more than five atoms move over 0.5 Å, by 0.18 (15%). At the same structures, 16 r²SCAN levels differed in VASP by 0.04 eV, and 40 formation energies by 0.07 (root mean squares; 3 and 5% of the gap). From each method's conduction edge, 29 levels lay on average 0.57 eV higher in r²SCAN than in the RPA with G₀W₀'s edge, and 0.40 higher in HSE06 (19 and 14% of G₀W₀'s gap). DD-PBE0's and HISS's differed from the RPA's by 2 and 5% of it (root mean squares), though their gaps are 17% wider.", "lab_check": "We found no measured energy of H₂ in such a film, so that is unchecked. In crystalline ZnO, r²SCAN's harmonic H–H stretch was 1.4% under the one that measured lines imply.", "cell": {"atoms": "In24 Ga24 Zn24 O96", "side_Å": 12.96, "film's_density_g/cm³": 5.75}, "site": "cell 8, site 150, an O that was chosen beside its cell's widest void", "cell's_gap_eV": {"r²SCAN": 1.33, "HSE06": 2.42, "DD-PBE0": 3.39, "HISS": 3.34, "HSE06, relaxed": 2.45}, "charges": [{"charge": "0", "starting_structures": "33, of which 3 went to another place or bonding", "hydrogen_is": "H₂", "hydrogen": [{"nearest_O_Å": 2.377, "its_metals": "In at 2.44 Å (5 O)", "other_H_Å": 0.756, "Bader_charge_e": -0.02}, {"nearest_O_Å": 2.088, "other_H_Å": 0.756, "Bader_charge_e": 0.02}], "from_the_chosen_site_Å": 3.76, "film's_change": {"furthest_move": "O by 0.11 Å"}, "atoms_within_3.5_Å_xyz": "H -0.12 -0.35 -0.07; H 0.12 0.35 0.07; In -1.32 -0.13 2.04; O 0.80 2.32 -0.11; O -0.16 -1.15 -2.32; O 0.90 -2.50 -0.06; O -2.36 -1.45 0.83; Zn 1.71 -1.84 1.56; O 0.30 0.97 2.80; O -1.94 1.79 1.43; Ga 1.44 -2.06 -1.79; O -0.13 -2.07 2.41; O 2.22 -0.28 -2.36; In -0.15 2.82 1.68; Ga 0.66 0.21 -3.23; Zn 0.43 2.97 -1.81", "H's_wavenumbers_cm⁻¹": [4158, 738, 563, 502, 463, 244], "formation_energy_eV": {"r²SCAN": 0.07, "HSE06": 0.16, "DD-PBE0": 0.14, "HISS": 0.07, "HSE06, relaxed": 0.16}, "to_add_for_a_free_energy_eV": {"for its H, against 0.05 bar of H₂": {"100 °C": 0.62, "250 °C": 0.83, "400 °C": 1.05}}}], "note_on_the_runs": "A run of rough relaxations has up to four, with the time of all and the steps of the longest.", "run_times": ["rough r²SCAN relaxations of a search, in our DFT code, 11 runs (168 to 170 atoms): 49 to 532 s each on 8 vCPUs (AMD EPYC).", "relaxations with a learned potential, and not DFT (170 atoms): 7 s on one shared H100.", "r²SCAN relaxation and single point, in our DFT code, 2 runs (168 to 170 atoms): 242 to 320 s each on 8 vCPUs (AMD EPYC, Intel Xeon).", "single points in HSE06, DD-PBE0, HISS, with the search for lower states, in our DFT code, 2 runs (168 to 170 atoms): 39 s each on one H200.", "HSE06 relaxation and single point, in our DFT code, 2 runs (168 to 170 atoms): 20 to 35 s each on one H200.", "r²SCAN force constants by finite differences, in our DFT code (170 atoms): 430 s on 8 vCPUs (AMD EPYC).", "the molecule H₂ in each method, in our DFT code (2 atoms): 52 s on one H200.", "single points in r²SCAN, HSE06, DD-PBE0, HISS, with the search for lower states, in our DFT code (168 atoms): 117 s on one H200.", "single points in HSE06, with the search for lower states, in our DFT code (168 atoms): 37 s on one H200."]}